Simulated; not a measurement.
{"molecule": "TeBr3", "what": "The cross section and rate for the ionisation of tellurium tribromide by electrons, with its polarisability, in the gas", "formula": "Br3Te", "about": "Each species is calculated as one molecule in vacuum, in its lowest form found. Molecules are chosen to fill series, and some have never been made.", "series": ["The ions of MBr3, in the gas", "The ions of TeX3, in the gas", "The ions of TeBrₙ, in the gas"], "method": {"structure": "The lowest form found of the neutral, a doublet, from starts that the learned potential OrbMol-v2 proposed. It was relaxed in ωB97X-D3(BJ), in PySCF.", "cross_section": "The binary-encounter-Bethe (BEB) model of Kim and Rudd (Phys. Rev. A 50, 3954), a formula with no fitted constant, on the binding and kinetic energies of Hartree–Fock orbitals from PySCF 2.15.1. Those are in def2-TZVP. The level with the largest share (91%) of the orbital that ωB97X-D3(BJ)'s ion lacks is moved to ωB97M-V's vertical ionisation energy, as is any that lies above that, and the others keep Hartree–Fock's energies, which are often too deep. The rates depend strongly on those levels, so they're rougher than the peak. It's the total over all the ions that a collision gives, but leaves out excitation followed by autoionisation. Orbitals of like energies are listed together. Atoms beyond Ne have that basis uncontracted, and SBKJC core potentials, after Huo and Kim (Chem. Phys. Lett. 319, 576). Ionisation from those cores is left out.", "on_G₀W₀'s_levels": "The same sum, on ωB97X-D3(BJ)'s orbitals in that basis, with their binding energies from PySCF's G₀W₀ (density-fitted, by analytic continuation), and with no level moved. Each estimates a band of the photoelectron spectrum, without spin–orbit coupling, though beyond about 20 eV a real band often breaks up into satellites. Levels that DFT puts deeper than 40 eV only keep DFT's energies, and are marked so. A level's make-up is Löwdin's, in the free atoms' orbitals. Each spin has levels of its own, which only roughly stand for the ion's multiplets.", "dipole_and_polarisability": "ωB97M-V without its VV10 term, in PySCF, with all electrons in x2c-TZVPPall and diffuse functions. The polarisability is the electronic part alone, from the dipole in small static fields."}, "checks_against_measurements": ["On 13 measured peak cross sections of main-group molecules (etchants, CO2 and halides of Si, Ga, Ge and Sn), BEB on Hartree–Fock's levels is off by a mean of 1.54 Å² (20.6%), and it misses the limits that were set beforehand (20% in values, 50% in their differences, and 85% of those with the right sign). Its mean signed error is -9.8%, and its largest is 3.71 Å². Its differences between related molecules are 38% off, and 10 of the 11 that are clearly not zero have the right sign. On those 13, BEB on G₀W₀'s levels is off by 22.7%, and misses the limits too. On 7 more (alcohols, oxides of nitrogen and C2H2), which are too few to judge, the two are off by 12.5% and 20.6%, or 16.1% and 19.5% with a rough value for SiMe4.", "The rates, and the cross sections away from the peak, aren't checked.", "On 240 measured photoelectron bands up to 20 eV, of 50 small closed-shell molecules with no metal (matched in order), G₀W₀ is off by a mean of 0.24 eV (1.6%) and at most 1.0 eV, which passes the limit of 3% that was set beforehand. On 58 measured first bands of closed shells, many with heavy atoms, G₀W₀ is off by a mean of 0.15 eV (1.3%) and at most 0.5 eV, which passes the limit of 3% that was set beforehand. Radicals' aren't checked.", "On 16 measured polarisabilities (of hydrides, halides, three metallocenes and OsO4), ωB97M-V is off by a mean of 0.31 Å³ (3.6%), which passes the limit of 6% that was set beforehand, as do its trends. It had no case like this one, so this counts as unchecked."], "vertical_ionisation_energy_eV": {"ωB97M-V": 8.81, "PBE0-D3(BJ)": 8.69, "r²SCAN-D4": 8.59, "B2GP-PLYP-D3(BJ)": 8.63, "CCSD(T)": 8.57}, "Hartree–Fock_orbitals_[binding_eV,kinetic_eV,electrons]": [[9.6, 19.3, 1, "moved to the ionisation energy"], [10.1, 18.2, 1], [10.7, 18.8, 1], [11.2, 18.5, 4], [11.5, 17.8, 2], [11.9, 17.5, 1], [12.2, 17.9, 1], [12.7, 17.1, 2], [13.1, 15.5, 1], [14.1, 13.9, 1], [14.5, 15.4, 2], [14.7, 15.3, 1], [15.1, 15.4, 1], [21.8, 12.9, 1], [23.2, 13.2, 1], [27.7, 12.8, 2], [28.3, 13.1, 2], [29.8, 11.1, 2]], "BEB_cross_section_Å²": {"10 eV": 0.143, "12 eV": 0.899, "15 eV": 3.56, "20 eV": 7.93, "30 eV": 12.9, "50 eV": 16.1, "70 eV": 16.2, "100 eV": 15.0, "200 eV": 11.1, "500 eV": 6.17, "1000 eV": 3.65}, "its_peak": {"eV": 60, "Å²": 16.3}, "BEB_rate_coefficient_for_Maxwellian_electrons_m³_per_s": {"kT = 2 eV": {"value": 5.7e-16, "with_the_methods'_highest_and_lowest_ionisation_energies": [5.7e-16, 6e-16]}, "kT = 3 eV": {"value": 4.5e-15, "with_the_methods'_highest_and_lowest_ionisation_energies": [4.5e-15, 4.7e-15]}, "kT = 5 eV": {"value": 2.8e-14, "with_the_methods'_highest_and_lowest_ionisation_energies": [2.8e-14, 2.8e-14]}, "kT = 10 eV": {"value": 1.3e-13, "with_the_methods'_highest_and_lowest_ionisation_energies": [1.3e-13, 1.3e-13]}}, "on_G₀W₀'s_levels": {"G₀W₀_levels_[binding_eV,kinetic_eV,electrons,make-up]": [[8.8, 19.4, 1, "54% Br 4p, 42% Te 5p"], [9.9, 19.1, 1, "77% Br 4p"], [10.2, 19.2, 1, "83% Br 4p"], [10.5, 18.7, 3, "100% Br 4p"], [10.7, 18.6, 2, "98% Br 4p"], [10.9, 17.5, 2, "97% Br 4p"], [11.3, 18.0, 1, "94% Br 4p"], [11.8, 17.1, 2, "98% Br 4p"], [12.3, 14.6, 1, "72% Br 4p, 27% Te 5p"], [12.9, 13.5, 1, "53% Br 4p, 45% Te 5p"], [13.7, 15.6, 3, "60% Br 4p, 32% Te 5p"], [13.9, 15.3, 1, "64% Br 4p, 29% Te 5p"], [19.8, 13.5, 1, "56% Te 5s, 28% Br 4s"], [20.5, 13.7, 1, "56% Te 5s, 31% Br 4s"], [23.9, 13.2, 4, "90% Br 4s"], [25.5, 11.0, 2, "71% Br 4s, 21% Te 5s"]], "BEB_cross_section_Å²": {"10 eV": 0.157, "12 eV": 1.51, "15 eV": 4.86, "20 eV": 9.61, "30 eV": 15.1, "50 eV": 18.3, "70 eV": 18.2, "100 eV": 16.8, "200 eV": 12.3, "500 eV": 6.75, "1000 eV": 3.98}, "its_peak": {"eV": 58, "Å²": 18.5}, "BEB_rate_coefficient_for_Maxwellian_electrons_m³_per_s": {"kT = 2 eV": 7.9e-16, "kT = 3 eV": 6e-15, "kT = 5 eV": 3.5e-14, "kT = 10 eV": 1.6e-13}, "agreement": "Its first level, at 8.77 eV, is 1% below ωB97M-V's vertical ionisation energy without its spin–orbit shift. Its peak is 13% above that on Hartree–Fock's levels, and its rate at kT = 3 eV is 32% above theirs."}, "in_ωB97M-V": {"dipole_moment_D": 1.09, "mean_polarisability_Å³": 18.0}, "atoms_in_ωB97X-D3(BJ)_Å": "Te 0.000 0.000 0.000; Br 0.770 0.962 2.248; Br -2.348 0.351 0.548; Br -0.536 -2.076 -1.405", "run_times": ["ωB97X-D3(BJ) relaxations of a neutral species, with its vibrations, and its single points in four functionals and with spin–orbit coupling, and its ions at that structure, its Hartree–Fock orbitals and its dipole in small fields, in PySCF (4 atoms): 641 s on 8 vCPUs (AMD EPYC).", "ωB97X-D3(BJ) single points of a neutral and its cation, with the neutral's Hartree–Fock orbitals and G0W0 levels, in PySCF (4 atoms): 175 s on 4 vCPUs (AMD EPYC)."]}